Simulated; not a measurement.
{"formula": "Na2Cr2AsS6", "space_group": "C2/m", "property": "band gap", "method": {"name": "HSE06, without phonons or spin–orbit coupling", "program": "dft", "known_error": "In our tests on 44 magnetic insulators of 3d metals, HSE06 missed the measured gap, mostly an edge of absorption, by 0.7 eV on average, and was usually too wide."}, "notes": ["The least direct gap is taken within one spin.", "HSE06's band edges were sought on its k-mesh, at points where the ground state's bands lie at or near their edges, and where its own levels pointed to a narrower gap. So a place that symmetry doesn't fix is usually taken from those bands, and is only rough.", "HSE06 can open a false gap in a magnetic chalcogenide, pnictide or intermetallic compound of V, Cr, Fe, Co or Ni that is really a metal, or make a real gap far too wide: in one of our tests three times the measured one.", "Coordinates of k are in the reciprocal axes of the conventional cell.", "The remaining notes are on the crystal's structure and ground state.", "r²SCAN can choose the wrong magnetic order, or give one to a crystal that really has none."], "caution": "The crystal's structure or ground state is in some doubt; see the notes after the results.", "values": {"band_gap_eV": 0.8, "gap_type": "between opposite spins", "valence_top_at": "near k = (0.03, 0.37, 0.07)", "conduction_bottom_at": "near k = (0.59, 0, −0.53)", "least_direct_gap_eV": 1.74, "least_direct_gap_at": "Γ"}, "structure": {"cell": {"a": 6.125, "b": 10.652, "c": 6.918, "beta": 106.73}, "sites": [["Na", "4g", 0, 0.1641, 0], ["Cr", "4h", 0, 0.3327, 0.5], ["As", "2c", 0, 0, 0.5], ["S", "4i", 0.2758, 0, 0.3022], ["S", "8j", 0.234, 0.1708, 0.6973]], "relaxed_in": "r²SCAN", "starting_structure": "a calculated one from the Alexandria database"}, "ground_state": {"method": "r²SCAN", "program": "dft", "energy_above_hull_meV_per_atom": 9, "band_gap_eV": 0.57, "magnetic_order": "ferromagnetic", "kind_of_order_is_decided_in_this_method": false}, "notes_on_the_results": {"notes": ["The valence top is in the minority spin, and the conduction bottom in the other.", "The remaining notes are on the crystal's structure and ground state.", "The magnetic order is undecided, since the lowest states are too close to rank with confidence."]}, "run_times": {"this_property": ["HSE06 single point with band energies, 2 runs (11 atoms, 36 k-points, bands at 7 k-points, spin-polarised): 30 to 46 s each on 16 vCPUs (Intel Xeon).", "PBEsol+U single point, 6 runs (11 atoms, 18 k-points, spin-polarised): 8 to 21 s each on 4 vCPUs (Intel Xeon), summing to 84 s.", "PBEsol+U search for the lowest filling of the orbitals (11 atoms, 18 k-points, spin-polarised, light settings): 9 s on 4 vCPUs (Intel Xeon).", "Together these used 26 vCPU-minutes."]}}